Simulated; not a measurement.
{"formula": "GaSb", "space_group": "P6_3mc", "property": "Seebeck coefficient against doping and temperature", "of": {"carriers": "holes"}, "method": {"name": "Boltzmann equation at a constant relaxation time, on HSE06's bands with spin–orbit coupling, as our own script fitted them to its levels and r²SCAN's", "program": "The DFT code and BoltzTraP2 26.3.1", "known_error": "In our tests on 16 doped crystals with gaps under 1 eV in r²SCAN, it missed 66 measured coefficients by 20 μV/K in the median, and nine in ten by under 70."}, "notes": ["Each mass is that of one parabolic band with as many holes and the same conductivity or Seebeck coefficient. Those are of the holes alone, and count the undoped crystal's own among them.", "The values without an axis are for grains of all orientations side by side.", "While one sign of carrier conducts, the coefficient depends on how the relaxation time changes with energy, and not on its length. The second set of values has scattering in proportion to the density of states, which in doped crystals missed measurements by more, nearly always falling short, and sometimes had the wrong sign.", "Doping only moves the Fermi level in the static crystal's bands, which is crude at 10²¹ per cm³. Phonon drag and polarons are left out, and whether the crystal can be so doped or so heated isn't calculated.", "The remaining notes are on the crystal's structure and ground state.", "The ground state's two gaps alone don't show whether spin–orbit coupling has inverted the bands.", "With spin–orbit coupling a gap in r²SCAN+rVV10 is usually too narrow, unless the bands are inverted, so it needn't be nearer the real one than the gap without."], "caution": "Some of these results are doubtful; see the notes after them.", "structure": {"cell": {"a": 4.301, "c": 7.094}, "sites": [["Ga", "2b", "1/3", "2/3", 0], ["Sb", "2b", "1/3", "2/3", 0.3737]], "relaxed_in": "r²SCAN+rVV10", "starting_structure": "a calculated one from the Materials Project"}, "values": {"net_doping_per_cm3": [1e+18, 1e+19, 1e+20, 1e+21], "seebeck_coefficient_microvolt_per_K": {"300 K": [288, 135, 66, null], "600 K": [416, 249, 119, null], "900 K": [33, 307, 161, null]}, "seebeck_coefficient_with_scattering_by_density_of_states_microvolt_per_K": {"300 K": [202, 51, 35, null], "600 K": [304, 142, 60, null], "900 K": [-73, 192, 88, null]}, "seebeck_coefficient_by_axis_microvolt_per_K": {"a": {"300 K": [279, 125, 62, null], "600 K": [401, 236, 113, null], "900 K": [-2, 294, 156, null]}, "c": {"300 K": [347, 183, 76, null], "600 K": [480, 296, 133, null], "900 K": [180, 347, 175, null]}}, "conductivity_over_relaxation_time_1e18_per_ohm_m_s": {"300 K": [0.13, 0.99, 6.6, null], "600 K": [0.089, 0.81, 6.6, null], "900 K": [0.19, 0.74, 6.4, null]}, "conductivity_over_relaxation_time_by_axis_1e18_per_ohm_m_s": {"a": {"300 K": [0.17, 1.2, 7.1, null], "600 K": [0.11, 0.95, 7.0, null], "900 K": [0.22, 0.83, 6.8, null]}, "c": {"300 K": [0.048, 0.49, 5.8, null], "600 K": [0.053, 0.53, 5.7, null], "900 K": [0.11, 0.56, 5.7, null]}}, "undoped_seebeck_coefficient_microvolt_per_K": {"300 K": -230, "600 K": -238, "900 K": -214}, "undoped_seebeck_coefficient_with_scattering_by_density_of_states_microvolt_per_K": {"300 K": -211, "600 K": -299, "900 K": -229}, "undoped_seebeck_coefficient_by_axis_microvolt_per_K": {"a": {"300 K": -272, "600 K": -274, "900 K": -234}, "c": {"300 K": 288, "600 K": null, "900 K": null}}, "undoped_conductivity_over_relaxation_time_1e18_per_ohm_m_s": {"300 K": 5.2e-05, "600 K": 0.02, "900 K": 0.2}, "undoped_conductivity_over_relaxation_time_by_axis_1e18_per_ohm_m_s": {"a": {"300 K": 7.2e-05, "600 K": 0.026, "900 K": 0.25}, "c": {"300 K": 1.2e-05, "600 K": 0.0062, "900 K": 0.098}}, "undoped_carriers_of_each_sign_per_cm3": {"300 K": 150000000000000.0, "600 K": 6.7e+16, "900 K": 8e+17}, "fermi_level_below_the_valence_band_top_eV": {"300 K": [-0.02, 0.06, 0.21, null], "600 K": [-0.12, 0.01, 0.2, null], "900 K": [-0.22, -0.06, 0.17, null]}, "conductivity_mass_in_electron_masses": {"300 K": [0.22, 0.29, 0.42, null], "600 K": [0.32, 0.35, 0.43, null], "900 K": [0.38, 0.39, 0.44, null]}, "seebeck_mass_in_electron_masses": {"300 K": [0.2, 0.24, 0.49, null], "600 K": [0.3, 0.34, 0.48, null], "900 K": [0.39, 0.41, 0.49, null]}, "highest_power_factor_over_relaxation_time_1e10_W_per_m_K2_s": {"300 K": 2.9, "600 K": 9.5, "900 K": 18}, "doping_at_that_power_factor_per_cm3": {"300 K": 1e+20, "600 K": 1e+20, "900 K": 2e+20}, "seebeck_coefficient_at_that_power_factor_microvolt_per_K": {"300 K": 67, "600 K": 104, "900 K": 119}, "with_a_coefficient_of_at_least_100_microvolt_per_K": {"highest_power_factor_over_relaxation_time_1e10_W_per_m_K2_s": {"300 K": 2.1}, "doping_at_that_power_factor_per_cm3": {"300 K": 3e+19}, "seebeck_coefficient_at_that_power_factor_microvolt_per_K": {"300 K": 101}}, "gap_of_these_bands_eV": 0.5}, "ground_state": {"method": "r²SCAN+rVV10", "program": "dft", "energy_above_hull_meV_per_atom": 12, "magnetic_order": "none"}, "notes_on_the_results": {"notes": ["The bands are r²SCAN's, corrected by a fit to HSE06's own levels at 48 k-points. Near the edges the fit misses a point that is left out of it by about 5 meV, on average.", "The bands have a gap of 0.50 eV, against a gap of 0.22 eV in r²SCAN with spin–orbit coupling.", "Within 0.3 eV of their top, the valence bands have maxima at Γ (one valley) and at Γ (one valley, 0.13 eV lower).", "The sums count the calculated bands' states within 1.2 eV of the band edges, with BoltzTraP2's limit on the Fermi function's argument (fd._FD_XMAX) set to 60. For the second set, our script finds the mean squared velocity at each energy in bins of 0.005 meV, on up to eight randomly shifted k-meshes.", "BoltzTraP2 interpolated the bands from 144 k-points that symmetry leaves distinct, and misses further points near the edges by about 2 meV. As a check, the sums were repeated with those further points in the interpolation, with other random shifts. That changes the given tables of Seebeck coefficients and conductivities by 10% or less, with a coefficient's size taken as at least 86 μV/K and at most 500. Any that it changes by over 10%, or doesn't give, is null, as is an axis's coefficient wherever its conductivity is. So is any mass or power factor that rests on one, or itself changes by over 10%, or whose best doping isn't settled.", "The undoped crystal's own electrons and holes change the coefficient by 10 μV/K or more up to 10¹⁸ per cm³ at 600 K and up to 10¹⁹ at 900 K, and the second set's often at heavier doping and lower temperature too. Those values hang on the gap, and on giving electrons and holes the same relaxation time.", "The undoped values hang on the gap, and the coefficient above all on the assumption that electrons and holes have the same relaxation time. At 300 and 600 K they hold only for a perfect crystal, since a real one's defects can outnumber so few carriers.", "A Seebeck coefficient is also null where the Fermi level would lie over 0.5 eV beyond the gap, which wasn't calculated.", "The highest power factor is sought among the dopings of 10¹⁷ to 10²¹ per cm³ that give the coefficient the carriers' own sign, and leave the Fermi level within 0.5 eV of the gap. At 300 K its coefficient is under 100 μV/K in size, so the carriers' own conduction of heat would leave a poor thermoelectric.", "The remaining notes are on the crystal's structure and ground state.", "The crystal lies 12 meV per atom above another structure of this formula, one from the Materials Project in space group F-43m.", "In r²SCAN+rVV10, a gap as narrow as this crystal's is often half the real one, or less."]}, "run_times": {"this_property": ["r²SCAN single point, 2 runs (4 atoms): 6 s (108 k-points) and 9 s (486 k-points) on 4 vCPUs.", "r²SCAN single point with band energies, 2 runs (4 atoms, 245 k-points): 7 s (bands at 15 k-points) and 12 s (bands at 112 k-points) on 4 vCPUs (Intel Xeon).", "r²SCAN+SOC single point with band energies, 4 runs (4 atoms, 196 k-points): from 13 s (bands at 10 k-points) to 22 s (bands at 48 k-points) on 4 vCPUs (AMD EPYC), summing to 65 s.", "r²SCAN+SOC single point with band energies (4 atoms, 196 k-points, bands at 94 k-points): 10 s on 16 vCPUs (AMD EPYC).", "Gaussian-process model of a hybrid's correction to the bands, 3 runs: 1 s each on 4 vCPUs (AMD EPYC), summing to 3 s.", "HSE06+SOC single point with band energies, 2 runs (4 atoms, 75 k-points, light settings): 86 s (bands at 17 k-points) and 92 s (bands at 21 k-points) on 16 vCPUs (AMD EPYC).", "BoltzTraP2, band interpolation and Boltzmann transport, 2 runs (4 atoms, 10 bands): 49 s (144 irreducible k-points) and 51 s (172 irreducible k-points) on 4 vCPUs (AMD EPYC).", "BoltzTraP2, band interpolation and search for valleys (4 atoms, 10 bands, 144 irreducible k-points): 17 s on 4 vCPUs (AMD EPYC).", "Together these used 65 vCPU-minutes."]}}